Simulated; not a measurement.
{"formula": "YNbGe", "space_group": "I4/mmm", "property": "electric field gradients and quadrupole couplings", "method": {"name": "r²SCAN", "program": "dft", "known_error": "In our tests on 74 crystals, none a known magnet or with a U, 83 quadrupole couplings lay typically 10% from the measured ones, but small ones can be far off, and in four salts with nearly degenerate d orbitals Fe's Mössbauer splittings were mostly 1.6 to 3 times too large."}, "notes": ["The gradients are for atoms at rest. Vzz is the tensor's principal value of largest size. A coupling is the size of eQVzz/h, for the isotope's tabulated quadrupole moment Q (Stone, IAEA, INDC(NDS)-0833, 2021).", "The gradients are those of the magnetic state, whose order, uneven filling of the orbitals or slight distortion can give a site a gradient or an asymmetry that the structure's symmetry forbids. Where it makes a site's atoms differ, the largest is given. An NQR line leaves out the hyperfine field of that order, which would split it.", "The remaining notes are on the crystal's structure and ground state.", "r²SCAN can give a metal moments that are too large, or that the real one lacks, and can choose the wrong order."], "caution": "Some of these results are doubtful; see the notes after them.", "values": {"sites": {"Y": {"Vzz_1e21_V_per_m2": -2.12, "asymmetry": 0.0}, "Nb": {"Vzz_1e21_V_per_m2": -1.46, "asymmetry": 0.98, "isotope": "93Nb", "quadrupole_coupling_size_MHz": 11.3, "highest_NQR_line_MHz": 1.73}, "Ge": {"Vzz_1e21_V_per_m2": -0.65, "asymmetry": 0.0, "isotope": "73Ge", "quadrupole_coupling_size_MHz": 3.08, "highest_NQR_line_MHz": 0.513}}}, "structure": {"cell": {"a": 3.996, "c": 15.864}, "sites": [["Y", "4e", 0, 0, 0.1761], ["Nb", "4c", 0, 0.5, 0], ["Ge", "4e", 0, 0, 0.376]], "relaxed_in": "r²SCAN", "starting_structure": "a calculated one from the Alexandria database"}, "ground_state": {"method": "r²SCAN", "program": "dft", "energy_above_hull_meV_per_atom": 31, "magnetic_order": "antiferromagnetic"}, "notes_on_the_results": {"notes": ["At Nb, a coarser mesh of k-points changes the gradient by 12%.", "By Löwdin's projections, Nb's d orbitals hold 4.31 electrons, and dxy + dx²−y² − (dxz + dyz)/2 − dz² is −0.03, with z along the axis of Vzz. These counts move charge from anions to cations, so they compare only between sites with like neighbours, and to about 0.03 electron. A positive imbalance makes Vzz more positive, but uneven p orbitals, which aren't counted, often outweigh it.", "At Y and Ge, a coarser mesh of k-points may change the gradient by up to a quarter, or by 0.04 × 10²¹ V/m² where it is small.", "Where the asymmetry is near 1, Vzz's sign and axis say little.", "The remaining notes are on the crystal's structure and ground state.", "The crystal lies 31 meV per atom above another structure of this formula, one from OQMD in space group P4/nmm."]}, "run_times": {"this_property": ["r²SCAN single point with electric field gradients, 2 runs (12 atoms, spin-polarised): 19 s (726 k-points) and 21 s (392 k-points) on 16 vCPUs (AMD EPYC).", "r²SCAN single point (12 atoms, 392 k-points, spin-polarised): 30 s on 16 vCPUs (AMD EPYC).", "Together these used 19 vCPU-minutes."]}}